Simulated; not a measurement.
{"formula": "HgGa2S4", "space_group": "I-4", "property": "relaxed structure and ground state", "method": {"name": "revPBE+D3", "program": "dft", "in_general": "The crystal is relaxed with density functional theory in a plane-wave PAW code, using revPBE+D3, with spin. That is revPBE, a GGA functional, with the D3(BJ) correction for dispersion forces. DFT starts from a learned potential's guess (PET-MAD or PET-OMat) where that lies near the starting structure, and from the starting structure too where the guess goes far. A few collinear magnetic orders are tried wherever a moment survives, and the relaxation keeps the starting symmetry unless such an order lowers it. All this is at 0 K, for perfectly ordered crystals, without zero-point energy, spin–orbit coupling or a Hubbard U."}, "structure": {"cell": {"a": 5.481, "c": 10.199}, "sites": [["Hg", "2a", 0, 0, 0], ["Ga", "2b", 0, 0, 0.5], ["Ga", "2c", 0, 0.5, 0.25], ["S", "8g", 0.2207, 0.2381, 0.6411]], "relaxed_in": "revPBE+D3", "starting_structure": "a measured one from the Crystallography Open Database", "before_relaxation": {"space_group": "I-4", "cell": {"a": 5.511, "c": 10.239}, "sites": [["Hg", "2a", 0, 0, 0], ["Ga", "2b", 0, 0, 0.5], ["Ga", "2c", 0, 0.5, 0.25], ["S", "8g", 0.2282, 0.2325, 0.6374]]}}, "values": {"volume_Å3_per_atom": 21.88, "density_g_per_cm3": 5.08, "formation_energy_eV_per_atom": -0.592, "band_gap_eV": 1.77, "least_direct_gap_eV": 1.77, "magnetic_order": "none"}, "measured": ["Measured at an unlisted temperature: a = 5.511 Å and c = 10.239 Å (Schwer and Krämer, Zeitschrift für Kristallographie 190, 103, 1990; COD 8104319). The relaxed volume is 1.5% smaller. In the measured cell, the relaxed fractional coordinates put every atom within 0.07 Å of its measured place."], "notes_on_the_results": {"notes": ["Relaxed HgGa₂S₄: space group I-4, 7 atoms in the primitive cell, 21.88 Å³ per atom, 5.08 g/cm³", "Neighbours: Hg has 4 S at 2.54 Å [HgS₄ tetrahedron]. Ga1 has 4 S at 2.29 Å [GaS₄ tetrahedron, angles 102 to 113°]. Ga2 has 4 S at 2.30 Å [GaS₄ tetrahedron, angles 104 to 122°]. S has 2 Ga at 2.29 and 2.30 Å (109° apart) and 1 Hg at 2.54 Å. The shortest Hg–Ga distance is 3.74 Å and Ga–Ga 3.74 Å.", "Formation energy: −0.592 eV per atom, from bcc Hg (space group Im-3m; revPBE+D3 puts this form 12 meV per atom lower than α-Hg), α-Ga (space group Cmce) and orthorhombic S₈ (space group Fddd).", "Magnetism: no moments survive from a start with parallel spins.", "Band gap (revPBE+D3): 1.77 eV, direct, at Γ."]}, "run_times": {"this_calculation": ["revPBE+D3 single point, 2 runs (7 atoms): 6 s (245 k-points) and 8 s (4×4×4 k-mesh, spin-polarised) on 4 vCPUs (AMD EPYC).", "revPBE+D3 relaxation (7 atoms, 4×4×4 k-mesh, 5 steps): 6 s on 4 vCPUs (AMD EPYC).", "revPBE+D3 single point with band energies, 2 runs (7 atoms, 75 k-points): 4 s (bands at 3 k-points) and 13 s (bands at 80 k-points) on 4 vCPUs (AMD EPYC).", "s-dftd3, D3 dispersion energies at several volumes (7 atoms): 1 s on 4 vCPUs (Intel Xeon).", "Together these used 2.5 vCPU-minutes."]}}